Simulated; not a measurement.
{"formula": "LaN", "space_group": "Fm-3m", "property": "relaxed structure and ground state", "method": {"name": "SCAN", "program": "VASP 6.6.1", "in_general": "The crystal is relaxed with density functional theory in VASP, a plane-wave PAW code, using SCAN, a meta-GGA functional, with spin. DFT starts from a learned potential's guess (PET-MAD or PET-OMat) where that lies near the starting structure, and from the starting structure too where the guess goes far. A few collinear magnetic orders are tried wherever a moment survives, and the relaxation keeps the starting symmetry unless such an order lowers it. All this is at 0 K, for perfectly ordered crystals, without zero-point energy, spin–orbit coupling, a Hubbard U or long-range dispersion forces. VASP gives the energies, forces and stresses, and our own optimiser moves the atoms and the cell, with the stress corrected for the finite cutoff."}, "structure": {"cell": {"a": 5.295}, "sites": [["La", "4a", 0, 0, 0], ["N", "4b", 0.5, 0.5, 0.5]], "relaxed_in": "SCAN", "starting_structure": "a measured one from the Crystallography Open Database", "before_relaxation": {"space_group": "Fm-3m", "cell": {"a": 5.29}, "sites": [["La", "4a", 0, 0, 0], ["N", "4b", 0.5, 0.5, 0.5]]}}, "values": {"volume_Å3_per_atom": 18.56, "density_g_per_cm3": 6.84, "formation_energy_eV_per_atom": -1.536, "band_gap_eV": 0.18, "least_direct_gap_eV": 0.18, "magnetic_order": "none"}, "measured": ["Measured at an unlisted temperature: a = 5.290 Å (Monatshefte für Chemie 111, 1185, 1980; COD 1537959). The relaxed volume is 0.3% larger."], "notes_on_the_results": {"notes": ["Relaxed LaN: space group Fm-3m, 2 atoms in the primitive cell, 18.56 Å³ per atom, 6.84 g/cm³", "Neighbours: La has 6 N at 2.65 Å and 12 La at 3.74 Å [LaN₆ octahedron]. N has 6 La at 2.65 Å.", "Formation energy: −1.536 eV per atom, from double hcp La (space group P6_3/mmc) and N₂ molecules.", "Magnetism: no moments survive from a start with parallel spins.", "Band gap (SCAN): 0.18 eV, direct, at X."]}, "run_times": {"this_calculation": ["VASP, SCAN single point, 3 runs (2 atoms): from 53 s (8×8×8 k-mesh) to 76 s (12×12×12 k-mesh) on 4 vCPUs (AMD EPYC), summing to 3.1 min.", "The learned potential PET-OMat, finite-difference Hessian to precondition DFT's relaxation (2 atoms): 8 s on 4 vCPUs (Intel Xeon).", "VASP, SCAN relaxation (2 atoms, 7×7×7 k-mesh, 3 steps): 2.4 min on 4 vCPUs (AMD EPYC).", "VASP, SCAN single point with band energies (2 atoms, 8×8×8 k-mesh, bands at 111 k-points): 2.7 min on 4 vCPUs (AMD EPYC).", "Together these used 34 vCPU-minutes."]}}